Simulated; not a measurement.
{"property": "adsorption energy", "adsorbate": "HNO3", "adsorbate_name": "nitric acid", "adsorbate_formula": "HNO3", "surface": "α-cristobalite SiO₂(101) with 4.9 single silanols per nm²", "series": ["Adsorption of HNO3 on the metals, nitrides and oxides that meet in selective deposition, changing the surface"], "definition": "The energy of the slab with one adsorbate, less those of the relaxed clean slab and the free adsorbate, so that a negative one means binding. It has no zero-point, thermal or spin–orbit term.", "method": "Plane-wave PAW DFT, with a dipole correction and Gaussian smearing of 0.01 eV, extrapolated to none. r²SCAN+rVV10 relaxed the slabs at a cutoff of 570 eV with the Γ point. rev-vdW-DF2, RPBE-D3, HSE06-D3 and ωB97M-V are self-consistent single points on those structures, at 510 eV (570 for ωB97M-V). D3 is the dftd3 library's, with zero damping for RPBE and Becke–Johnson damping for HSE06. The free adsorbate is in a box, at Γ. The DFT code's cutoffs are the middle of a smooth edge, and its single points have its search for lower electronic states. The slab's runs have no spin, and that with the adsorbate was tested for a magnetic state.", "slab": "The slab was cut from the bulk crystal, with two sheets of tetrahedra. Its lowest layers are held at the bulk's places, and their cut bonds are capped with H. Its top was annealed with the learned potential PET-MAD-S 1.6, and r²SCAN+rVV10 then chose among several forms. Its cell has 64 O, 32 Si and 16 H, and one adsorbate on one side, which is 0.61 per nm².", "search": "The learned potential PET-MAD with D3 and another learned potential proposed poses from 208 starts and 48 further moves. DFT took a few steps in 10 trials, and went on to relax 4. The search was for the whole molecule, and didn't look for its reactions, whose products may lie much lower. Starts were put in contact, so a barrier may lie between the gas and a structure here.", "known_errors": "Against 14 measured energies of small molecules on hydroxylated silica, r²SCAN+rVV10 failed our check. It missed them by 0.51 eV on average (95% of their mean), mostly binding too strongly, and changes between like cases by 0.30 eV (326%). The other methods' errors in the energies were 83% in rev-vdW-DF2, 78% in RPBE-D3, 101% in HSE06-D3 and 93% in ωB97M-V. All but one of those cases set a powder against the best site of a small patch of glass, which has deep hollows and strained Si. They leave out additions across a Si–O bond, by a rule made after the first results. On quartz, the one crystal, r²SCAN+rVV10's error was 5%. In 76 adsorptions of molecules on silicon and, less often, its oxide and nitride, mostly weak ones, the mean differences from our values corrected to CCSD(T) were 8% (0.05 eV) for r²SCAN+rVV10, 10% for rev-vdW-DF2, 12% for ωB97M-V, 15% for RPBE-D3 and 17% for HSE06-D3. In 70 random cases, two searches that were at least as thorough as this one differed by over 0.05 eV in five (by up to 1.2 eV, or about 50%), and in a sixth only one of them found a minimum with the molecule whole. So a lower structure is missed in a few per cent or more. In 25 cases, 1.3 to 2 times the area moved the energy by 0.02 eV on average (1%), and 0.19 at most. In 27 cases on nine crystalline faces, a slab half as thick again moved it by 0.01 eV on average (1%) and 0.08 at most, but on rutile TiO₂(110) the thickness moved it by up to 0.3 eV (12%).", "adsorption_energy_eV": {"r²SCAN+rVV10": -0.75, "rev-vdW-DF2": -0.65, "RPBE-D3": -0.52, "HSE06-D3": -0.71, "ωB97M-V": -0.71}, "agreement": "The 5 functionals agree on the sign. They span 0.23 eV, or 31% of r²SCAN+rVV10's value.", "log10_of_the_desorption_rate_per_s": {"about": "Only an estimate, which takes the binding energy for the barrier. Its prefactor of 1e16 per second is assumed, and could be off by two or three powers of ten. Each 0.1 eV of error in the energy is about another, and r²SCAN+rVV10 mostly binds too strongly, so the true rate is probably higher, and may lie outside the range. A reaction may come first.", "150 °C": {"r²SCAN+rVV10": 7, "range_over_the_functionals": [7, 10]}, "300 °C": {"r²SCAN+rVV10": 9, "range_over_the_functionals": [9, 11]}}, "in_r²SCAN+rVV10": {"geometry": {"about": "A bond here is a distance within 0.4 Å of the sum of two covalent radii, or 0.3 Å with H.", "binding": "No atom of it is within bonding distance of the surface. It donates 1 hydrogen bond and accepts 2 hydrogen bonds.", "hydrogen_bonds_ang": [{"adsorbate O–H···O": 1.6}, {"surface O–H···O": 1.89}, {"surface O–H···O": 2.07}], "height_of_its_lowest_O_over_the_outermost_O_ang": 0.98, "its_most_changed_bonds_free_and_adsorbed_ang": {"O–H": [[0.97, 1.01]], "N–O": [[1.418, 1.38], [1.191, 1.2], [1.206, 1.213]]}, "largest_move_in_the_slab_but_for_H_ang": {"O": 0.36}, "shortest_distance_to_its_periodic_images_ang": 10.1}, "parts_of_the_energy_eV": {"straining_the_slab": 0.17, "straining_the_adsorbate": 0.09, "joining_the_two_in_those_shapes": -1.01}, "rVV10's_term_within_the_whole_eV": -0.17, "bader_charges_e": {"net_on_the_adsorbate's_atoms": -0.03, "at_its_closest_bonds_before_and_after": {"adsorbate H (which had bonds to 1 O)": [0.6, 0.66], "surface O (which had bonds to 1 H and 1 Si)": [-1.46, -1.45], "adsorbate O (which had bonds to 1 N)": [-0.45, -0.47], "surface H (which had bonds to 1 O)": [0.62, 0.64]}}, "dipole_of_the_free_adsorbate_debye": 2.21, "shift_of_the_vacuum_level_on_adsorption_eV": 0.07, "vibrations": {"about": "Harmonic and unscaled. The slab is fixed. Modes against the surface are rough, and those under 100 cm⁻¹ aren't listed.", "free_per_cm": [3715, 1765, 1346, 1318, 888, 780, 640, 587, 506], "adsorbed_per_cm": [2949, 1717, 1451, 1320, 932, 918, 785, 688, 644, 187, 139, 102], "change_of_zero_point_energy_on_adsorption_eV": 0.03}, "other_relaxed_structures": [{"binding": "No atom of it is within bonding distance of the surface. It donates 1 hydrogen bond and accepts 1 hydrogen bond.", "energy_from_the_same_zero_eV": -0.7}], "structure": {"about": "In Å, from the slab's nearest atom, with z along the outward normal.", "cell_ang": [[12.857, 0.0, 0.0], [-2.052, 12.692, 0.0], [0.0, 0.0, 25.0]], "adsorbate": ["O -3.90 1.24 1.78", "N -2.89 0.60 1.55", "O -2.74 -0.59 1.54", "O -1.79 1.39 1.27", "H -1.09 0.77 0.89"], "nearest_atoms_of_the_slab": ["O 0.00 0.00 0.00", "H -3.97 2.79 0.71", "H -1.11 3.24 0.63", "H 0.93 0.14 0.25", "O -3.89 3.36 -0.08", "Si -0.27 -0.57 -1.52", "O -0.29 3.68 0.38", "O -4.36 -1.12 -1.07", "O -3.21 1.24 -1.56", "O -1.83 -0.91 -1.71", "Si -3.31 -0.32 -1.99", "Si -4.05 2.62 -1.52", "O 0.22 0.54 -2.59"]}}, "orbital_levels_from_the_vacuum_eV": {"about": "A thin slab's edges differ from a thick crystal's, and may be those of either face. An empty level within 1.2 eV of the vacuum is left out.", "r²SCAN+rVV10": {"clean_slab_over_the_whole_zone": {"highest_filled": -8.31, "lowest_empty": -1.59}, "free_adsorbate": {"highest_filled": -8.14, "lowest_empty": -3.01}, "with_the_adsorbate_on_the_mesh": {"highest_filled": -8.25, "lowest_empty": -3.35, "shares_of_those_on_the_adsorbate": [0.71, 0.97]}}, "HSE06": {"clean_slab_over_the_whole_zone": {"highest_filled": -9.17, "lowest_empty": -1.4}, "free_adsorbate": {"highest_filled": -9.24, "lowest_empty": -2.54}, "with_the_adsorbate_on_the_mesh": {"highest_filled": -9.21, "lowest_empty": -2.84, "shares_of_those_on_the_adsorbate": [0.04, 0.97]}}}, "runs_below": "They are those on the slab with its adsorbate, and any that ran out of memory. The references' had like inputs, and are left out with their warnings. The first steps were stopped after six on purpose, which the DFT code can call a failure.", "run_times": ["relaxations with a learned potential, and not DFT (117 atoms): 37 s on one shared H100.", "search for poses with the learned potential PET-MAD-S 1.6.0 and D3 (117 atoms): 1,312 s on 16 vCPUs (Intel Xeon).", "r²SCAN+rVV10 first steps from several poses in the DFT code, 3 runs (117 atoms): 137 to 280 s each on 8 vCPUs (AMD EPYC).", "r²SCAN+rVV10 relaxation, 4 runs (117 atoms): 96 to 270 s each on 8 vCPUs (AMD EPYC, Intel Xeon).", "r²SCAN+rVV10 forces at displaced structures, for vibrations, in the DFT code (117 atoms): 770 s on 8 vCPUs (AMD EPYC).", "r²SCAN+rVV10 single point, 2 runs (117 atoms): 145 to 229 s each on 8 vCPUs (AMD EPYC).", "rev-vdW-DF2 and RPBE single points (117 atoms): 37 s on 8 vCPUs (AMD EPYC).", "HSE06 single point (117 atoms): 11 s on one H200.", "ωB97M-V single point (117 atoms): 19 s on one H200."]}